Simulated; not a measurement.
{"formula": "KNaPa2S5", "space_group": "I4/mcm", "property": "relaxed structure and formation energy", "method": {"name": "r²SCAN", "program": "dft", "known_error": "On compounds of Pa to Cm in our tests, with or without rVV10, it missed over 50 measured formation enthalpies by 0.07 to 0.08 eV per atom and 147 volumes by 2.2% on average. Its competing phases and elements may have used any of our builds. Put on one zero, their energies agreed within 0.13 meV per atom in nine of ten, but about one magnetic run in fifty ended in another state."}, "notes": ["A learned potential took the relaxation's first steps, and DFT finished it. No distortion of lower symmetry was looked for, except any that an order of spins or orbitals brings, so the crystal may be unstable against one.", "The hull is built from a list of measured and predicted phases of these elements, in the same method. Most of those were relaxed by a learned potential and then loosely by DFT, which in a few left the potential's cell as it was.", "In our tests the cohesive energies of Th to Cm missed by up to 1 eV per atom.", "A label such as S1 counts that element's sites, in the structure's order.", "The formation energy is relative to bcc K, bcc Na, tetragonal Pa and orthorhombic S₈.", "Our list of phases has no other structure of this formula, so none was compared.", "Few compounds of Pa have been made, so a missing competing phase is likelier than usual.", "A partly filled 5f shell has several states in r²SCAN, and a calculation can end in one that is up to 0.1 eV per atom above the lowest, with another gap and another ranking of the magnetic orders.", "The moments on protactinium are the spins alone, without the orbital moment, which opposes the spin and is usually as large or larger. The real moments on protactinium, and their order, may be quite different, or they may vanish.", "Protactinium has no stable isotope, so this crystal is radioactive.", "r²SCAN can give a metal moments that are too large, or that the real one lacks, and can choose the wrong order."], "caution": "Some of these results are doubtful; see the notes after them.", "values": {"formation_energy_eV_per_atom": -1.775, "energy_above_hull_meV_per_atom": 58, "cohesive_energy_eV_per_atom": 5.05, "band_gap_eV": 0.0, "states_at_fermi_level_per_eV_per_atom": 0.19, "unenhanced_sommerfeld_coefficient_mJ_per_K2_per_mol_of_atoms": 0.45, "density_g_per_cm3": 5.16, "volume_Å3_per_atom": 24.49, "magnetic_order": "ferromagnetic", "kind_of_order_is_decided_in_this_method": false, "net_moment_μB_per_formula_unit": 2.0, "formation_energy_with_spin_orbit_eV_per_atom": -1.781, "band_gap_with_spin_orbit_eV": 0.0, "states_at_fermi_level_with_spin_orbit_per_eV_per_atom": null, "dimensions_of_bonding": 3, "is_polar": false, "nearest_neighbours_Å": {"Na–S": 2.61, "Pa–S": 2.69, "K–S": 3.56}, "neighbours": {"K": "10 S (8 at 3.56 and 2 at 3.78 Å)", "Na": "4 S at 2.61 Å [NaS₄, with angles of 76 and 128°]", "Pa": "8 S (2 at 2.69, 2 at 2.87 and 4 at 2.93 Å) and 1 Pa at 3.45 Å", "S1": "4 Pa at 2.87 Å and 2 K at 3.78 Å", "S2": "1 Na at 2.61 Å, 3 Pa (1 at 2.69 and 2 at 2.93 Å) and 2 K at 3.56 Å"}, "shortest_distances_of_other_pairs_Å": {"K–Na": 3.82}, "lowest_mixture_of_other_formulas": [{"formula": "Na2PaS3", "space_group": "C2/m", "share_of_atoms": 0.333, "formation_energy_eV_per_atom": -1.759, "structure_is_by_analogy": true}, {"formula": "KPa2S5", "space_group": "P2_1/c", "share_of_atoms": 0.274, "formation_energy_eV_per_atom": -1.884, "structure_is_by_analogy": true}, {"formula": "K2PaS3", "space_group": "C2/m", "share_of_atoms": 0.231, "formation_energy_eV_per_atom": -1.816, "structure_is_from": "Alexandria"}, {"formula": "Pa7S12", "space_group": "P-6", "share_of_atoms": 0.162, "formation_energy_eV_per_atom": -1.924, "structure_is_by_analogy": true}], "energy_above_that_mixture_meV_per_atom": 58}, "structure": {"cell": {"a": 7.636, "c": 15.119}, "sites": [["K", "4a", 0, 0, 0.25], ["Na", "4b", 0, 0.5, 0.25], ["Pa", "8h", 0.1596, 0.6596, 0], ["S", "4c", 0, 0, 0], ["S", "16l", 0.1493, 0.6493, 0.3853]], "relaxed_in": "r²SCAN", "before_relaxation": {"source": "a calculated one from the Alexandria database", "space_group": "I4/mcm", "cell": {"a": 7.637, "c": 15.24}, "sites": [["K", "4a", 0, 0, 0.25], ["Na", "4b", 0, 0.5, 0.25], ["Pa", "8h", 0.1606, 0.6606, 0], ["S", "4c", 0, 0, 0], ["S", "16l", 0.1476, 0.6476, 0.387]]}}, "notes_on_the_results": {"notes": ["The values with spin–orbit coupling rest on a further run, with no atom moved and the spins started along c. All the others leave it out. With Pa to Cm we haven't tested the coupling's effect on the formation energy against measurement, and it can differ much between functionals and between programs. The states vary steeply with energy near the Fermi level, so their average can be far from the density at that level itself.", "The states at the Fermi level are averaged over about 0.1 eV. Its bands overlap so little that this average may be what gives it most of them, so they and the Sommerfeld coefficient are only rough.", "Through its 4 S, Na shares edges with 4 Pa, and corners with 4 Pa. Through its 8 S, Pa shares faces with 5 Pa, edges with 2 Na, and corners with 2 Na and 2 Pa. That count leaves out K.", "The magnetic order is undecided, since the lowest states are too close to rank with confidence.", "Any gap is under 0.05 eV, as the valence and conduction bands touch or nearly do. r²SCAN puts the filled 5f levels of protactinium too high and the empty ones too low, which can close a gap, and then makes its magnetic order unreliable.", "With spin–orbit coupling it has no gap, as the valence and conduction bands, of both spins together, touch.", "Its bands, in r²SCAN, touch or overlap only slightly, and that functional can close a real gap."]}, "run_times": {"relaxation_and_ground_state": ["The learned potential PET-MAD, first guess at the structure, which DFT may not use (18 atoms): 12 s on 4 vCPUs (AMD EPYC).", "r²SCAN single point, 3 runs (18 atoms): from 19 s (75 k-points, light settings) to 34 s (75 k-points, spin-polarised, light settings) on 4 vCPUs (Intel Xeon), summing to 81 s.", "r²SCAN single point, 14 runs (spin-polarised): from 10 s (18 atoms, 75 k-points, light settings) to 85 s (72 atoms, 32 k-points, light settings) on 16 vCPUs, summing to 7.7 min.", "r²SCAN relaxation, 2 runs (spin-polarised): 38 s (18 atoms, 5×5×5 k-mesh, 6 steps) and 1.8 min (36 atoms, 36 k-points, 5 steps) on 16 vCPUs (Intel Xeon).", "r²SCAN single point with band energies, 2 runs (18 atoms, 256 k-points, spin-polarised): 29 s (bands at 62 k-points) and 34 s (bands at 14 k-points) on 16 vCPUs (Intel Xeon).", "r²SCAN single point with density of states (18 atoms, 75 k-points, 600-point k-mesh for the density of states, spin-polarised): 53 s on 16 vCPUs (Intel Xeon).", "r²SCAN+SOC single point with density of states (18 atoms, 75 k-points, 600-point k-mesh for the density of states): 8.1 min on 16 vCPUs (Intel Xeon).", "r²SCAN+SOC single point with band energies (18 atoms, 75 k-points, bands at 13 k-points): 66 s on 16 vCPUs (Intel Xeon).", "Together these used 5.8 vCPU-hours."]}}